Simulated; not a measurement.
{"formula": "Y3Al5O12", "space_group": "Ia-3d", "property": "the elastic constants, and the bulk, shear and Young's moduli", "method": {"name": "small strains, starting from the crystal as relaxed in optB86b-vdW", "program": "VASP 6.6.1", "run_in": "optB86b-vdW", "as_run": ["VASP strained the relaxed crystal, in optB86b-vdW."], "in_general": "The cell is strained slightly along each independent direction, its atoms are relaxed, and the elastic constants are read from the stresses, in the ground state's own method and magnetic order. The moduli are Hill's means for a dense polycrystal at 0 K. They say how a perfect crystal gives at first, and nothing of when it yields or breaks. Our DFT code, VASP or ABINIT gives the forces and stresses, and our own scripts fit the constants to them. Outside our DFT code they also relax the atoms, and they correct VASP's stress for its cutoff."}, "notes": ["VASP strained the relaxed crystal, in optB86b-vdW."], "structure": {"cell": {"a": 12.045}, "sites": [["Y", "24c", 0.125, 0, 0.25], ["Al", "16a", 0, 0, 0], ["Al", "24d", 0.375, 0, 0.25], ["O", "96h", 0.0304, 0.0513, 0.649]], "relaxed_in": "optB86b-vdW", "starting_structure": "a measured one from the Crystallography Open Database"}, "values": {"bulk_modulus_in_GPa": 178, "shear_modulus_in_GPa": 106, "Young's_modulus_in_GPa": 265}, "notes_on_the_results": {"notes": ["Elastic constants in GPa (atoms relaxed under strains of about 1%): C₁₁ = 316, C₁₂ = 109, C₄₄ = 107.", "A polycrystal, by Hill's mean: bulk modulus 178 GPa, shear modulus 106 GPa, Young's modulus 265 GPa, Poisson's ratio 0.25."]}, "run_times": {"this_calculation": ["The learned potential PET-OMat, finite-difference Hessian to precondition DFT's relaxation, 2 runs (80 atoms): 35 to 37 s each on 4 vCPUs (AMD EPYC).", "VASP, optB86b-vdW relaxation in a fixed cell for the elastic constants, 2 runs (80 atoms, 3×3×3 k-mesh): 1.7 h (12 steps) and 4.7 h (8 steps) on 32 vCPUs.", "Together these used 204 vCPU-hours."]}}